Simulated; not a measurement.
{"formula": "Ca5Zn4", "space_group": "C2/m", "property": "Bader charges", "method": {"name": "r²SCAN, with Bader's analysis of the density", "program": "our DFT code", "known_error": "In our tests on over 100 crystals, our DFT code's and VASP's mean charges of an element differed by 0.01 e in the median, and by about 0.3 e at most, in perchlorates, where our DFT code's match a calculation with all the electrons."}, "notes": ["Sites are numbered by element in the order of the structure's list, and are given only where an element's atoms differ by 0.05 e or more.", "A Bader charge is not an oxidation state: in a salt it's usually smaller, and in an alloy it also counts how the atoms share the space.", "Our own script averages the atoms' charges, and gives any maximum of the density on a bond between two like atoms of a non-metal or metalloid to those atoms.", "Electrons between the atoms, as in an electride, count as an atom's unless the density has a maximum there."], "structure": {"cell": {"a": 11.011, "b": 4.602, "c": 10.509, "beta": 110.42}, "sites": [["Ca", "2a", 0, 0, 0], ["Ca", "4i", 0.1086, 0, 0.3953], ["Ca", "4i", 0.2449, 0, 0.8222], ["Zn", "4i", 0.4019, 0, 0.39], ["Zn", "4i", 0.4488, 0, 0.1706]], "relaxed_in": "r²SCAN", "starting_structure": "a calculated one from the Alexandria database"}, "values": {"mean_charges_e": {"Ca": 1.26, "Zn": -1.58}, "charges_of_unlike_sites_e": {"Ca1": 1.16, "Ca2": 1.31, "Ca3": 1.27, "Zn1": -1.37, "Zn2": -1.78}, "mean_basin_volumes_Å3": {"Ca": 17.9, "Zn": 40.1}}, "ground_state": {"method": "r²SCAN", "program": "our DFT code", "energy_above_hull_meV_per_atom": 23, "magnetic_order": "none"}, "run_times": {"this_property": ["Our DFT code, r²SCAN single point with Bader charges (9 atoms, 384 k-points): 13 s on 16 vCPUs (AMD EPYC)."]}}